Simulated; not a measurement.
{"formula": "Hf2GeSb3", "space_group": "P-4m2", "property": "Mössbauer parameters", "of": {"nucleus": "121Sb"}, "method": {"name": "r²SCAN", "program": "dft", "known_error": "In our tests its isomer shifts missed 16 measured ones by 0.5 mm/s on average, and its quadrupole couplings missed 83 measured ones of various elements, three of them Sb's, by 10% in the median."}, "notes": ["The parameters are for atoms at rest. Velocities are for the γ ray of 37.13 keV. The coupling is eQVzz, for the ground level's tabulated quadrupole moment Q of −543 mb (Stone, IAEA, INDC(NDS)-0833, 2021). A site's number counts its element's sites in the structure's order.", "The isomer shift is against InSb, from the density at the nucleus by a straight line that is fitted to the measured shifts of 16 sites. In our tests that line put InSb itself at +0.47 mm/s, and not at zero. How well it ranks similar crystals hasn't been tested.", "Spin–orbit coupling is left out, which can move the gradients at and beside Hf and Sb. In our tests it moved some heavy elements' by next to nothing, and Bi's in Bi₂Se₃ by over half."], "values": {"sites": {"Sb1": {"isomer_shift_mm_per_s": 0.71, "quadrupole_coupling_mm_per_s": 11.75, "Vzz_1e21_V_per_m2": -26.8, "asymmetry": 0, "Vzz_axis": "along c"}, "Sb2": {"isomer_shift_mm_per_s": 0.5, "quadrupole_coupling_mm_per_s": -2.0, "Vzz_1e21_V_per_m2": 4.56, "asymmetry": 0.03, "Vzz_axis": "along c (towards a neighbouring Hf)"}}, "mean_isomer_shift_mm_per_s": 0.57}, "structure": {"cell": {"a": 3.943, "c": 8.6}, "sites": [["Hf", "2g", 0, 0.5, 0.2576], ["Ge", "1a", 0, 0, 0], ["Sb", "1b", 0.5, 0.5, 0], ["Sb", "2g", 0, 0.5, 0.6143]], "relaxed_in": "r²SCAN", "starting_structure": "a calculated one, made by putting other elements into a structure from the Materials Project or the Crystallography Open Database and relaxing it with the learned potential PET-OMat"}, "ground_state": {"method": "r²SCAN", "program": "dft", "energy_above_hull_meV_per_atom": 4, "magnetic_order": "none"}, "notes_on_the_results": {"notes": ["By Löwdin's projections, Sb1's valence shell holds 1.47 s and 3.30 p electrons, of which the p orbital along the axis of Vzz holds 1.30 electrons, and the two across it 1.00 each on average; Sb2's valence shell holds 1.59 s and 3.52 p electrons, of which the p orbital along the axis of Vzz holds 1.15 electrons, and the two across it 1.18 each on average. These counts move charge from anions to cations, so they compare only between sites with like neighbours, and to about 0.03 electron. In our tests such counts followed large changes of a gradient, but not always those of about 10%. In a few test crystals an s electron was worth about −19 mm/s of shift, and a p electron +1."]}, "run_times": {"this_property": ["r²SCAN single point with electric field gradients (6 atoms, 2,904 k-points): 23 s on 16 vCPUs (AMD EPYC).", "r²SCAN single point with electric field gradients (6 atoms, 1,440 k-points): 39 s on 4 vCPUs (AMD EPYC).", "r²SCAN single point (6 atoms, 648 k-points): 27 s on 4 vCPUs (AMD EPYC).", "Together these used 11 vCPU-minutes."]}}